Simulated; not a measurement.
{"formula": "Cu3Ag", "space_group": "P2_1/m", "property": "optical response and colour of a metal", "method": {"name": "r²SCAN", "program": "dft", "known_error": "In our tests on 21 metals, its reflectance near 633 nm missed the measured one by 4 percentage points in the median, but by 19 to 28 in copper, TiN and AuAl₂, and in an earlier test by 38 in VN."}, "notes": ["The spectrum is that of independent particles, without local fields or spin–orbit coupling. The free electrons' damping isn't calculated, but taken as 0.1 eV. The transitions between bands are smeared by 0.1 eV, and their lifetimes, which would smooth peaks and dips, are left out.", "A reflectance is a flat surface's at normal incidence, and the colour is that of its mirror reflection in daylight. They and ε are means over polarisations. The film is free-standing and has that mean ε, and the sunlight is AM1.5G. The sphere is far smaller than the wavelength, and a value for a range is a mean over photon energy.", "r²SCAN puts the filled d bands of Cu and Ag too high, so any transitions from them begin too low, in a true metal by some tenths of an eV.", "The lowest plasmon is taken as the first energy at which ε₁ rises through zero with an ε₂ under 2, or under 5 if that zero is sharp."], "caution": "The crystal's structure or ground state is in some doubt; see the notes after the results.", "structure": {"cell": {"a": 6.933, "b": 2.719, "c": 6.861, "beta": 126.67}, "sites": [["Cu", "2e", 0.0216, 0.25, 0.1623], ["Cu", "2e", 0.3357, 0.25, 0.9762], ["Cu", "2e", 0.6141, 0.25, 0.6937], ["Ag", "2e", 0.7809, 0.25, 0.4178]], "relaxed_in": "r²SCAN", "starting_structure": "a calculated one from the Open Quantum Materials Database"}, "values": {"unscreened_plasma_energy_of_free_electrons_eV": 8.07, "polarisation_of_plasmon_and_onset": "none, as they are those of the mean ε", "lowest_plasmon_eV": null, "interband_onset_eV": null, "reflectance_percent": {"450 nm": 59, "550 nm": 69, "633 nm": 74, "650 nm": 77}, "permittivity_at_633_nm": {"ε1": -12, "ε2": 7.7}, "interband_ε2": {"0.5 eV": 60, "0.75 eV": 19, "1 eV": 8.3, "1.25 eV": 4.0, "1.5 eV": 2.5, "2 eV": 7.2, "3 eV": 6.3, "5 eV": 4.6}, "plasmonic_quality_−ε1/ε2_at_633_nm": 1.5, "colour_CIELAB": {"L*": 86, "a*": 1, "b*": 8, "C*": 8}, "sunlight_absorbed_by_an_opaque_piece_percent": 19, "daylight_through_a_10_nm_film_percent": 40, "width_of_hyperbolic_range_eV": 0.0, "absorption_of_a_small_sphere_in_water_um2_per_um3": {"400 to 700 nm": 28, "700 to 1350 nm": 1.4}, "mean_interband_ε2_from_800_to_2500_nm": 14}, "ground_state": {"method": "r²SCAN", "program": "dft", "energy_above_hull_meV_per_atom": 85, "magnetic_order": "none"}, "notes_on_the_results": {"notes": ["The mean ε₁ first rises through zero at 7.46 eV, but with an ε₂ of 2.6 that is too damped to count as a plasmon. With such a loss a zero counts only if its width is under a fifth of its energy, and this one's width is more than that energy. The mean ε has no plasmon up to 23 eV.", "Up to 8 eV, the mean ε₂ of the transitions between bands has a local peak of 7.5 at 2.2 eV. It is already over 1 at 0.3 eV, the lowest energy that is looked at, so no onset is given.", "At 633 nm, depending on the polarisation, the reflectance runs from 71 to 79%, a contrast of 8 points.", "The absorption of a small sphere of it in water has no strong, clear peak between 0.5 and 5 eV, but rises to 93 μm² per μm³ by 5 eV. The sphere's plasmon needs ε₁ near −3.5 and a small ε₂.", "From 7.35 eV to 8 eV, the highest that is looked at, ε₁ is negative for one polarisation and positive for another. But to count as hyperbolic it has to be larger in size than ε₂ in both, and no such range is 0.05 eV wide. Within that stretch it comes nearest at 7.46 eV, where ε is −0.10 + 2.7i at 6° from c and 0.09 + 2.5i along b.", "The remaining notes are on the crystal's structure and ground state.", "The crystal's relaxation moved far from the starting structure.", "Another structure of this formula, one from OQMD in space group P4/nmm, lies 27 meV per atom below the crystal."]}, "run_times": {"this_property": ["r²SCAN single point with independent-particle optics (8 atoms, 630 k-points, 315-point k-mesh for the optics, 113 bands, k·p interpolation between the k-points): 4.3 min on 4 vCPUs (Intel Xeon)."]}}